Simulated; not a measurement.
{"formula": "Ca2Au7Zn", "space_group": "P-4m2", "property": "Mössbauer parameters", "of": {"nucleus": "197Au"}, "method": {"name": "r²SCAN", "program": "dft", "known_error": "Those of linear gold(I) were 11 to 38% too small, and those of square-planar gold(III) up to 1.9 mm/s off, most of all where the measured one is near zero."}, "notes": ["Spin–orbit coupling is left out, which can move the gradients at and beside Au. In our tests it moved some heavy elements' by next to nothing, and Bi's in Bi₂Se₃ by over half.", "The line was fitted to shifts from −1.47 to +2.45 mm/s, so one outside that range may be further off."], "caution": "Some of these results are doubtful; see the notes after them.", "values": {"sites": {"Au1": {"isomer_shift_mm_per_s": null, "quadrupole_splitting_mm_per_s": 1.36, "Vzz_1e21_V_per_m2": 12.9, "asymmetry": 0, "Vzz_axis": "along c"}, "Au2": {"isomer_shift_mm_per_s": null, "quadrupole_splitting_mm_per_s": 1.36, "Vzz_1e21_V_per_m2": 12.9, "asymmetry": 0, "Vzz_axis": "along c"}, "Au3": {"isomer_shift_mm_per_s": null, "quadrupole_splitting_mm_per_s": -0.44, "Vzz_1e21_V_per_m2": -4.18, "asymmetry": 0, "Vzz_axis": "along c"}, "Au4": {"isomer_shift_mm_per_s": null, "quadrupole_splitting_mm_per_s": -3.5, "Vzz_1e21_V_per_m2": -31.6, "asymmetry": 0.52, "Vzz_axis": "along c (towards a neighbouring Au)"}, "Au5": {"isomer_shift_mm_per_s": null, "quadrupole_splitting_mm_per_s": -3.42, "Vzz_1e21_V_per_m2": -32.2, "asymmetry": 0.05, "Vzz_axis": "along c (towards a neighbouring Au)"}}}, "structure": {"cell": {"a": 3.956, "c": 13.3}, "sites": [["Ca", "2g", 0, 0.5, 0.2494], ["Au", "1a", 0, 0, 0], ["Au", "1b", 0.5, 0.5, 0], ["Au", "1c", 0.5, 0.5, 0.5], ["Au", "2g", 0, 0.5, 0.6452], ["Au", "2g", 0, 0.5, 0.8469], ["Zn", "1d", 0, 0, 0.5]], "relaxed_in": "r²SCAN", "starting_structure": "a calculated one from the Alexandria database"}, "ground_state": {"method": "r²SCAN", "program": "dft", "energy_above_hull_meV_per_atom": 72, "magnetic_order": "none"}, "notes_on_the_results": {"notes": ["The parameters are for atoms at rest. Velocities are for the γ ray of 77.3 keV. The splitting has the sign of eQVzz, for the ground level's tabulated quadrupole moment Q of +547 mb (Stone, IAEA, INDC(NDS)-0833, 2021). A site's number counts its element's sites in the structure's order.", "At Au1 the isomer shift comes out as +1.04 mm/s.", "At Au2 the isomer shift comes out as +1.02 mm/s.", "At Au3 the isomer shift comes out as +2.32 mm/s.", "At Au3, a coarser mesh of k-points changes the quadrupole splitting by 0.02 mm/s.", "At Au4 the isomer shift comes out as +4.09 mm/s.", "At Au5 the isomer shift comes out as +4.24 mm/s.", "By Löwdin's projections in the DFT code, Au2's d orbitals hold 9.76 electrons, and dxy + dx²−y² − (dxz + dyz)/2 − dz² is −0.02, with z along the axis of Vzz; Au4's d orbitals hold 9.74 electrons, and dxy + dx²−y² − (dxz + dyz)/2 − dz² is +0.03, with z along the axis of Vzz; Au5's d orbitals hold 9.73 electrons, and dxy + dx²−y² − (dxz + dyz)/2 − dz² is +0.04, with z along the axis of Vzz. These counts move charge from anions to cations, so they compare only between sites with like neighbours, and to about 0.03 electron. A positive imbalance makes Vzz more positive, but uneven p orbitals, which aren't counted, often outweigh it.", "The isomer shift is against a source in Pt, from the density at the nucleus by a straight line that is fitted to the measured shifts of 12 sites. It misses those by nearly a fifth of their range, so the shift isn't given as a value."]}, "run_times": {"this_property": ["r²SCAN single point with electric field gradients (10 atoms, 1,936 k-points): 3.1 min on 4 vCPUs (Intel Xeon).", "r²SCAN single point with electric field gradients on a coarser k-mesh as a check (10 atoms, 864 k-points): 2.2 min on 4 vCPUs (Intel Xeon).", "r²SCAN single point (10 atoms, 486 k-points): 26 s on 4 vCPUs (AMD EPYC).", "Together these used 23 vCPU-minutes."]}}